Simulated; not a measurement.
{"formula": "YCo3", "space_group": "R-3m", "property": "magnetocrystalline anisotropy and orbital moments", "method": {"name": "r²SCAN with spin–orbit coupling, in the projected form, by second variation, summed by tetrahedra", "program": "dft", "known_error": "On 20 ferromagnetic metals in our tests, given their measured structures and orders, it had the measured easy direction for 16 and the anisotropy constant within a factor of two for 10, but another order can reverse its sign. r²SCAN has no unique form for spins that can tilt. On 60 random magnets with small cells, in the DFT code but with smearing, older PAW data and coarser k-meshes, the spin–orbit part in its multicollinear form, which we trust less, differed from the projected form's by a median of 21%, and had the other sign for 6. In the projected form, second variation came within 10% of self-consistent runs for 56 of the 58 of those that had both."}, "notes": ["The anisotropy is for 0 K, and includes the dipolar energy. We haven't tested the orbital moments against measurements.", "The remaining notes are on the crystal's structure and ground state.", "A crystal with this formula and space group has been made, but this one began from another, predicted structure, and needn't have the same arrangement of atoms.", "r²SCAN puts the magnetic metals Cr, Fe and Co too low in energy beside many of their compounds, so one that has been made can seem unstable, most of all where that element is among its competing phases.", "r²SCAN can give a metal moments that are too large, or that the real one lacks, and can choose the wrong order."], "structure": {"cell": {"a": 4.008, "c": 14.387}, "sites": [["Y", "3a", 0, 0, 0], ["Co", "3b", 0, 0, 0.5], ["Co", "6c", 0, 0, 0.1912]], "relaxed_in": "r²SCAN", "starting_structure": "a calculated one from the Alexandria database"}, "values": {"anisotropy_constant_MJ_per_m3": -0.92, "anisotropy_energy_meV_per_magnetic_atom": -0.13, "easy_plane_at_right_angles_to": "c", "direction_is_clear_of_the_k_point_error": true, "orbital_moments_μB": {"spins along c": {"Co1": 0.065, "Co2": 0.063}, "spins along a": {"Co1": 0.074, "Co2": 0.079}}}, "ground_state": {"method": "r²SCAN", "program": "dft", "energy_above_hull_meV_per_atom": 53, "magnetic_order": "antiferromagnetic"}, "notes_on_the_results": {"notes": ["In the calculated order, spins are parallel out to 4.01 Å, and opposed in all of the Co1–Co2 pairs at 4.44 Å and in none at 4.64 Å. An element's sites are numbered as they come in the structure. The real crystal's pattern can be another.", "Spin–orbit coupling is added to the collinear state by second variation. In r²SCAN the spin moments within atomic spheres are Co1 ±1.92, Co2 ±1.80 μB.", "The spins lie in the plane at right angles to c. Along c they cost 0.128 meV per magnetic atom more, so K = −0.92 MJ/m³, to within about 0.01 from the k-points and how they are summed.", "In meV per magnetic atom, the energy along a less that along c is made of −0.034 from spin–orbit coupling in second variation with smearing, −0.004 from removing the smearing and −0.090 from the dipolar fields between the atoms (without a sample's shape). Half the change in each element's spin–orbit energy is Y −0.001, Co −0.034. That splits what two elements cause together equally between them, and would add up to the first part if second order were exact.", "Orbital moments are means over a site's atoms, projected on orthogonalised (Löwdin) atomic orbitals, in second variation, and positive where parallel to the atom's spin.", "The dipolar part is summed over the spin density of the run without spin–orbit coupling. It leaves out each atom's field on itself, taking an atom to be all the points that lie nearest to it. With touching spheres as the atoms, it would be −0.092 meV per magnetic atom, in place of −0.090.", "In its projected form, r²SCAN sees the spin density only along the direction that is being tested, so a tilt of the spins away from that direction has no exchange field.", "The finest k-mesh has 3,136 points. The directions' energies are summed on it by tetrahedra, which have no smearing but converge more slowly with the k-mesh. The density, the spin and orbital moments and the elements' shares have a Gaussian smearing of 0.1 eV. The PAW data and the cutoff, of 561 eV, are the defaults of the DFT code.", "The remaining notes are on the crystal's structure and ground state.", "Another structure of this formula, a measured one (COD 1539690) in space group R-3m too but with its atoms arranged differently, lies 11 meV per atom below the crystal."]}, "run_times": {"this_property": ["r²SCAN single point (8 atoms, 392 k-points, spin-polarised): 45 s on 4 vCPUs (Intel Xeon).", "NumPy and SciPy, dipolar sum over the spin density: 7 s on 4 vCPUs (Intel Xeon).", "r²SCAN single point with force-theorem magnetic anisotropy, continued from the converged state, 2 runs (8 atoms, 392 k-points, spin-polarised): 2.1 min and 7.9 min (3,136-point k-mesh for the non-self-consistent bands) on 4 vCPUs (Intel Xeon).", "Together these used 44 vCPU-minutes."]}}